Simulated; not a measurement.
{"formula": "Ca2MoO5", "space_group": "C2", "property": "relaxed structure and formation energy", "method": {"name": "r²SCAN", "program": "dft", "known_error": "On oxides and halides in our tests, it missed measured formation enthalpies by 0.07 eV per atom and volumes by 1% on average. Its competing phases and elements may have used any of our builds. Put on one zero, their energies agreed within 0.13 meV per atom in nine of ten, but about one magnetic run in fifty ended in another state."}, "notes": ["A learned potential took the relaxation's first steps, and DFT finished it. No distortion of lower symmetry was looked for, except any that an order of spins or orbitals brings, so the crystal may be unstable against one.", "The hull is built from a list of measured and predicted phases of these elements, in the same method. Most of those were relaxed by a learned potential and then loosely by DFT, which in a few left the potential's cell as it was.", "In our tests the cohesive energies of 22 transition metals missed by 0.4 eV per atom on average, and a compound carries its elements' errors in proportion.", "A label such as O1 counts that element's sites, in the structure's order.", "The formation energy is relative to fcc Ca, bcc Mo and O₂ molecules.", "In a wide-gap oxide of Ti, V, Nb, Ta, Mo or W, the gap in r²SCAN is typically 0 to 15% below the measured edge of absorption, by our tests."], "structure": {"cell": {"a": 10.414, "b": 4.339, "c": 6.45, "beta": 124.41}, "sites": [["Ca", "4c", 0.1963, 0, 0.7431], ["Mo", "2a", 0, 0.0648, 0], ["O", "2a", 0, 0.4727, 0], ["O", "4c", 0.0454, 0.9758, 0.318], ["O", "4c", 0.2134, 0.9985, 0.1276]], "relaxed_in": "r²SCAN", "before_relaxation": {"source": "a calculated one from the Alexandria database", "space_group": "C2", "cell": {"a": 10.64, "b": 4.361, "c": 6.539, "beta": 124.59}, "sites": [["Ca", "4c", 0.194, 0, 0.7429], ["Mo", "2a", 0, 0.0635, 0], ["O", "2a", 0, 0.4763, 0], ["O", "4c", 0.0449, 0.9811, 0.3203], ["O", "4c", 0.2135, 0.9992, 0.1294]]}}, "values": {"formation_energy_eV_per_atom": -2.8, "energy_above_hull_meV_per_atom": 71, "cohesive_energy_eV_per_atom": 5.8, "band_gap_eV": 3.32, "gap_is_direct": false, "least_direct_gap_eV": 3.39, "density_g_per_cm3": 3.54, "volume_Å3_per_atom": 15.03, "magnetic_order": "none", "dimensions_of_bonding": 3, "is_polar": true, "nearest_neighbours_Å": {"Mo–O": 1.77, "Ca–O": 2.27}, "neighbours": {"Ca": "6 O at 2.27 to 2.62 Å", "Mo": "5 O (1 at 1.77, 2 at 1.87 and 2 at 1.91 Å) [MoO₅ square pyramid; 1 more O at 2.57 Å]", "O1": "1 Mo at 1.77 Å and 2 Ca at 2.62 Å", "O2": "1 Mo at 1.87 Å and 2 Ca at 2.27 and 2.32 Å", "O3": "1 Mo at 1.91 Å and 3 Ca (1 at 2.32, 1 at 2.33 and 1 at 2.38 Å)"}, "shortest_distances_of_other_pairs_Å": {"Ca–Mo": 3.22, "Ca–Ca": 3.47}, "lowest_mixture_of_other_formulas": [{"formula": "Ca3MoO6", "space_group": "R-3", "share_of_atoms": 0.625, "formation_energy_eV_per_atom": -2.941, "structure_is_from": "Alexandria"}, {"formula": "CaMoO4", "space_group": "I4_1/a", "share_of_atoms": 0.375, "formation_energy_eV_per_atom": -2.755, "structure_is_from": "the Materials Project"}], "energy_above_that_mixture_meV_per_atom": 71}, "notes_on_the_results": {"notes": ["Through its 6 O, Ca shares edges with 3 Ca and 2 Mo, and corners with 3 Ca (Ca–O–Ca 138 to 175°) and 2 Mo. Through its 5 O, Mo shares edges with 4 Ca, and corners with 4 Ca.", "Another structure of this formula, one from the Materials Project in space group Ima2, lies 191 meV per atom above the crystal.", "No moments survive from a start with parallel spins.", "The band gap is indirect, from the zone-boundary point k = (1, 0, −0.5) to a point near k = (0.27, 0, 0.33). The least direct gap lies at the zone-boundary point k = (1, 0, −0.5). Here k is in the reciprocal axes of the conventional cell."]}, "run_times": {"relaxation_and_ground_state": ["The learned potential PET-MAD, first guess at the structure, which DFT may not use (8 atoms): 11 s on 4 vCPUs (AMD EPYC).", "r²SCAN single point, 2 runs (8 atoms): 7 s (72 k-points, spin-polarised) and 14 s (360 k-points) on 4 vCPUs (AMD EPYC).", "r²SCAN relaxation (8 atoms, 72 k-points, 7 steps): 12 s on 4 vCPUs (AMD EPYC).", "r²SCAN single point with band energies, 3 runs (8 atoms, 72 k-points): from 7 s (bands at 11 k-points) to 15 s (bands at 158 k-points) on 4 vCPUs (AMD EPYC), summing to 31 s.", "Together these used 5.0 vCPU-minutes."]}}